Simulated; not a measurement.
{"what": "The passage of one Bi atom through monolayer 1H-WS₂ with two S vacancies, one in each face and as close as they can be.", "series": ["Metals through monolayer 1H-WS₂ with two S vacancies, one in each face and as close as they can be (the metal changes)", "Bi through openings in monolayer 1H-WS₂ (the opening changes)", "Bi through sheets with two chalcogen vacancies, one in each face and as close as they can be (the sheet changes)"], "method": "Plane-wave PAW DFT in our DFT code, with a smooth cutoff about 330 eV, Gaussian smearing of 0.01 eV, a dipole correction and a search for lower electronic states at each minimum and top. Structures, and every value that names no other method, are from r²SCAN+rVV10 on Γ alone, at its own lattice constant. The values of HSE06+rVV10, rev-vdW-DF2, RPBE are single points at those structures, and not their own minima or saddles. HSE06's rVV10 has our DFT code's own fitted damping. RPBE has no dispersion. Each value under energies includes the change that r²SCAN+rVV10 gave on a Γ-centred 3×3 k-mesh. The periodic cell is neutral, with one guest, and the sheet free-standing, with no substrate, metal film or field. Energies are static, with no zero-point or thermal terms, and with collinear spin and no spin–orbit coupling.", "search": "The learned potential PET-MAD-S 1.6 proposed the structures: it dropped the atom on up to ten spots of each face (or of one, where they're alike) and put it at 16 random places in the sheet, all within 2.4 Å of the defect's middle, and relaxed 6 ways through, of which 3 had their minima relaxed in DFT. The minima and tops given here were then relaxed in r²SCAN+rVV10, with every atom free and the cell fixed, the tops by a climbing elastic band. The atom was also dropped into the widest channel in r²SCAN+rVV10 itself. The path is the lowest over all those hops, which may be joined through copies by symmetry. Hops that looked far lower than the highest weren't climbed. No path was tried on which the atom stays behind in place of one of the sheet's, so a lower route may exist.", "lab_check": "The barriers are unchecked, as we found no measured one for a metal's passage through a known opening. Against related measurements, mostly on supported sheets or bulk crystals, r²SCAN+rVV10 missed two of our marks. Taking a top under the free atom's energy plus 0.3 eV as passable, it gave 4 of 5 reported outcomes (3 of them inferred with DFT's help), but not the only one that was blocked, Au at bilayer silica. For K on graphene it gave a binding 46% (0.46 eV) stronger, and a height just over 7% lower, than those on graphite, against marks of 25% and 7%. It met our marks on 6 bond lengths in graphene's holes (1.2% off on average; 4 are EXAFS fits of N-doped carbon powders) and on adatoms' sites and magnetism (5 of 6 right, but not Co's site).", "known_errors": "The search can miss a lower path or minimum. A second one, with other random starts and twice the effort, moved 5 of 58 random cases' barriers by over 0.1 eV: one down by 0.4 eV (53%), and four up by 8 to 14%. Another learned potential led DFT to a barrier over 0.1 eV lower in 2 of 27 (by 4 to 5%), and to such a deeper minimum in 1 of 28 (by 7% of its binding). Cells about twice as large moved 10 barriers by 0.05 eV on average (1.5% of their mean, but 45% of the smallest), and their binding energies by up to 7%, though the cases that depend most on the k-mesh weren't among them. In 4 cases VASP, on the same structures, differed by up to 0.02 eV in the barrier (at most 8%) and up to 0.13 eV in the binding energy (29% of that one).", "definitions": "A minimum counts if the guest has pulled none of the sheet's atoms from its place and lies within 3.2 Å of the defect's axis, or else only where no other was found. A landing is the lowest such one that an atom dropped from that side relaxed into, which can lie within the sheet, or at which the proposed paths stopped at over 2.1 Å from the middle on that side, if the way from there has the same top. A barrier is the path's top over that landing, so it leaves out the energy to get away again afterwards. The binding energy is the free atom's and the empty sheet's, less that of the deepest minimum that counts, which needn't lie on the path. A height is over the sheet's middle plane, as that lies about the atom. The solid metal is rhombohedral Bi.", "empty_sheet": {"cell": "W27S52", "unstrained_lattice_constant_A": 3.17, "faces_are_alike": true, "widest_straight_channel_radius_to_the_nuclei_A": 1.73, "cell_moment_muB": {"r²SCAN+rVV10": 0.0, "HSE06+rVV10": 0.0, "rev-vdW-DF2": 0.0, "RPBE": 0.0}, "highest_filled_and_lowest_empty_level_from_the_upper_vacuum_eV": {"r²SCAN+rVV10": [-5.91, -4.51], "HSE06+rVV10": [-6.18, -4.34]}, "about": "This is the lowest form that was found from starts near the plain cut. One whose atoms have hopped to other sites could be lower.", "largest_move_as_the_opening_relaxed_A": 0.19}, "free_atom_moment_muB": {"r²SCAN+rVV10": 3.0, "HSE06+rVV10": 3.0, "rev-vdW-DF2": 3.0, "RPBE": 3.0}, "energies": {"barrier_from_above_eV": {"r²SCAN+rVV10": 5.33, "HSE06+rVV10": 4.91, "rev-vdW-DF2": 5.52, "RPBE": 5.98}, "binding_energy_eV": {"r²SCAN+rVV10": 2.26, "HSE06+rVV10": 2.74, "rev-vdW-DF2": 2.46, "RPBE": 1.45}, "top_over_the_free_atom_eV": {"r²SCAN+rVV10": 3.07, "HSE06+rVV10": 2.17, "rev-vdW-DF2": 3.05, "RPBE": 4.53}, "deepest_minimum_over_the_solid_metal_eV": {"r²SCAN+rVV10": 0.29}, "top_over_the_solid_metal_eV": {"r²SCAN+rVV10": 5.62}, "deepest_minimum_over_an_adatom_on_the_perfect_sheet_eV": {"r²SCAN+rVV10": -1.98, "HSE06+rVV10": -2.42, "rev-vdW-DF2": -2.14, "RPBE": -1.53}, "top_over_an_adatom_on_the_perfect_sheet_eV": {"r²SCAN+rVV10": 3.35, "HSE06+rVV10": 2.48, "rev-vdW-DF2": 3.38, "RPBE": 4.46}}, "agreement": {"barrier_from_above": "The 4 functionals span 1.07 eV (20% of r²SCAN+rVV10's value), and agree on the sign.", "binding_energy": "The 4 functionals span 1.29 eV (57% of r²SCAN+rVV10's value), and agree on the sign.", "top_over_the_free_atom": "The 4 functionals span 2.36 eV (77% of r²SCAN+rVV10's value), and agree on the sign."}, "rates": {"about": "log₁₀ of the passages a second of an atom at the upper landing, by Arrhenius's law with an assumed, and not calculated, attempt frequency of 10¹³ per second. It leaves out getting away on the far side, and the atom's leaving by easier ways.", "at_100_C": {"r²SCAN+rVV10": -59.0, "HSE06+rVV10": -53.3, "rev-vdW-DF2": -61.6, "RPBE": -67.8, "spread_in_decades": 14.5}, "at_400_C": {"r²SCAN+rVV10": -26.9, "HSE06+rVV10": -23.8, "rev-vdW-DF2": -28.3, "RPBE": -31.8, "spread_in_decades": 8.0}}, "landing_from_above": {"height_A": 2.34, "nearest_neighbours_A": {"W": [2.88, 2.88, 2.88]}, "guest_hirshfeld_moment_muB": 0.32, "guest_bader_charge_e": 0.28, "largest_move_of_a_sheet_atom_A": 0.17, "cell_moment_muB": {"r²SCAN+rVV10": 1.0, "HSE06+rVV10": 1.0, "rev-vdW-DF2": 1.0, "RPBE": 1.0}, "highest_filled_and_lowest_empty_level_from_the_upper_vacuum_eV": {"r²SCAN+rVV10": [-5.47, -5.09], "HSE06+rVV10": [-5.72, -5.0]}}, "top_of_the_path": {"height_A": 0.0, "nearest_neighbours_A": {"W": [2.55, 2.55, 2.59]}, "guest_hirshfeld_moment_muB": 0.02, "guest_bader_charge_e": -0.13, "sheet_bonds_opened": ["W–W from 2.84 to 4.72 Å", "W–W from 2.84 to 4.72 Å", "W–W from 2.84 to 3.70 Å"], "sheet_bonds_made": ["S–W from 4.14 to 2.58 Å", "S–W from 4.14 to 2.58 Å"], "largest_move_of_a_sheet_atom_A": 1.58, "cell_moment_muB": {"r²SCAN+rVV10": 1.0, "HSE06+rVV10": 1.0, "rev-vdW-DF2": 1.0, "RPBE": 1.0}, "highest_filled_and_lowest_empty_level_from_the_upper_vacuum_eV": {"r²SCAN+rVV10": [-5.17, -4.84], "HSE06+rVV10": [-5.5, -4.67]}, "energy_of_bending_the_sheet_alone_eV": 6.87}, "lower_minimum_with_an_atom_of_the_sheet_out_of_its_place": {"under_the_deepest_that_counts_eV": 0.32, "height_A": 2.2, "from_the_axis_A": 0.07, "nearest_neighbours_A": {"W": [2.86, 2.87, 2.93]}, "sheet_bonds_opened": ["S–W from 2.39 to 3.85 Å", "S–W from 2.45 to 4.90 Å"], "sheet_bonds_made": ["S–W from 3.81 to 2.39 Å", "S–W from 4.81 to 2.40 Å"]}, "path": {"about": "From above to below, in r²SCAN+rVV10, without the finer mesh. Energies count from the landing from above, and the images' include the smearing's entropy.", "steps": [{"minimum_eV": 0.0, "height_A": 2.34, "nearest_neighbours_A": {"W": [2.88, 2.88, 2.88]}}, {"hop": "climbed", "top_eV": 5.28, "images_height_A": [2.34, 2.04, 1.51, 0.74, 0.0, -0.83, -1.57, -2.01, -2.34], "images_eV": [0.0, 1.32, 4.15, 4.93, 5.28, 4.87, 4.07, 1.55, 0.0], "images_cell_moment_muB": [1.0, 1.0, 1.0, 1.0, 1.0, 1.0, 1.0, 1.0, 1.0]}, {"minimum_eV": 0.0, "height_A": -2.34, "nearest_neighbours_A": {"W": [2.88, 2.88, 2.88]}}], "crosses_this_far_from_the_axis_A": 0.6, "higher_paths_tops_eV": [5.88]}, "structures": {"about": "Cartesian positions in Å, from r²SCAN+rVV10, of the guest and of 24 of the sheet's atoms about its way.", "cell": [[14.265, 8.236, 0.0], [-14.265, 8.236, 0.0], [0.0, 0.0, 17.0]], "empty": ["W 3.12 -1.80 0.00", "W 1.42 0.82 0.00", "S 3.05 0.02 1.56", "S 3.05 0.02 -1.56", "W 4.71 0.92 0.00", "W -1.42 0.82 0.00", "W -3.15 3.62 0.00", "S -1.54 2.64 1.56", "S -1.54 2.64 -1.56", "W 0.00 3.60 0.00", "S 1.54 2.64 1.56", "S 1.54 2.64 -1.56", "W 3.15 3.62 0.00", "W -1.56 -4.54 0.00", "W -3.12 -1.80 0.00", "S -1.51 -2.65 1.56", "S -1.51 -2.65 -1.56", "W 1.56 -4.54 0.00", "W 0.00 -1.64 0.00", "S 1.51 -2.65 1.56", "S 1.51 -2.65 -1.56", "W -4.71 0.92 0.00", "S -3.05 0.02 1.56", "S -3.05 0.02 -1.56"], "landing_from_above": ["Bi 0.00 0.03 2.40", "W 3.15 -1.80 0.04", "W 1.55 0.85 0.11", "S 3.20 0.02 1.61", "S 3.09 0.00 -1.52", "W 4.76 0.92 -0.01", "W -1.54 0.83 0.11", "W -3.16 3.63 0.00", "S -1.60 2.71 1.61", "S -1.53 2.64 -1.50", "W 0.00 3.61 0.05", "S 1.61 2.72 1.61", "S 1.53 2.64 -1.50", "W 3.17 3.64 0.00", "W -1.57 -4.55 0.00", "W -3.16 -1.81 0.04", "S -1.57 -2.72 1.59", "S -1.53 -2.64 -1.51", "W 1.57 -4.55 0.00", "W -0.01 -1.68 0.09", "S 1.56 -2.72 1.59", "S 1.52 -2.64 -1.51", "W -4.76 0.92 -0.01", "S -3.20 0.01 1.61", "S -3.09 0.00 -1.52"], "top_of_the_path": ["Bi 0.54 0.31 0.00", "W 3.20 -1.97 0.00", "W 2.79 1.61 0.00", "S 3.35 -0.13 1.58", "S 3.35 -0.13 -1.58", "W 5.08 0.65 0.00", "W -1.90 1.04 0.00", "W -3.20 3.68 0.00", "S -1.65 2.80 1.59", "S -1.64 2.80 -1.59", "W -0.11 3.76 0.00", "S 1.56 2.97 1.58", "S 1.56 2.96 -1.58", "W 3.10 4.07 0.00", "W -1.68 -4.61 0.00", "W -3.18 -1.84 0.00", "S -1.65 -2.80 1.61", "S -1.65 -2.79 -1.61", "W 1.59 -4.62 0.00", "W -0.05 -2.16 0.00", "S 1.60 -2.83 1.59", "S 1.60 -2.82 -1.59", "W -4.83 0.85 0.00", "S -3.25 -0.03 1.61", "S -3.25 -0.03 -1.61"]}, "run_times": ["relaxation with r²SCAN+rVV10 in our DFT code (3 atoms): 5 s on 8 vCPUs (AMD EPYC).", "starting structures, relaxed by the learned potential PET-MAD-S 1.6 (79 atoms): 45 s on 4 vCPUs (AMD EPYC).", "r²SCAN+rVV10 relaxations in our DFT code, with searches for lower electronic states, 21 runs (79 to 80 atoms): 65 to 783 s each on 16 vCPUs (AMD EPYC, Intel Xeon).", "a search for resting places and paths, by the learned potential PET-MAD-S 1.6 (80 atoms): 819 s on 8 vCPUs (Intel Xeon).", "r²SCAN+rVV10 climbing elastic band in our DFT code, with a search for lower electronic states at its top, 4 runs (80 atoms): 1,079 to 2,167 s each on 16 vCPUs (AMD EPYC, Intel Xeon).", "single points in our DFT code, with searches for lower electronic states, by r²SCAN+rVV10, rev-vdW-DF2, RPBE, 4 runs (1 to 80 atoms): 45 to 457 s each on 16 vCPUs (AMD EPYC).", "HSE06+rVV10 single point in our DFT code, started from r²SCAN+rVV10's, with searches for lower electronic states, 4 runs (1 to 80 atoms): 12 to 37 s each on one H200.", "single points in our DFT code, with searches for lower electronic states, by r²SCAN+rVV10 (79 atoms): 216 s on 16 vCPUs (AMD EPYC).", "r²SCAN+rVV10 relaxation of the solid metal in our DFT code (2 atoms): 10 s on 8 vCPUs (AMD EPYC)."]}